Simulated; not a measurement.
{"formula": "Y5ScZn6", "space_group": "Cmmm", "property": "Bader charges", "method": {"name": "r²SCAN, with Bader's analysis of the density", "program": "our DFT code", "known_error": "In our tests on over 100 crystals, our DFT code's and VASP's mean charges of an element differed by 0.01 e in the median, and by about 0.3 e at most, in perchlorates, where our DFT code's match a calculation with all the electrons."}, "notes": ["Sites are numbered by element in the order of the structure's list, and are given only where an element's atoms differ by 0.05 e or more.", "A Bader charge is not an oxidation state: in a salt it's usually smaller, and in an alloy it also counts how the atoms share the space.", "Our own script averages the atoms' charges, and gives any maximum of the density on a bond between two like atoms of a non-metal or metalloid to those atoms.", "Electrons between the atoms, as in an electride, count as an atom's unless the density has a maximum there."], "values": {"mean_charges_e": {"Y": 1.48, "Sc": 1.44, "Zn": -1.48}, "charges_of_unlike_sites_e": {"Zn1": -1.42, "Zn2": -1.51}, "mean_basin_volumes_Å3": {"Y": 17.4, "Sc": 13.3, "Zn": 27.2}}, "structure": {"cell": {"a": 4.979, "b": 14.988, "c": 7.054}, "sites": [["Y", "2a", 0, 0, 0], ["Y", "4i", 0, 0.3302, 0], ["Y", "4j", 0, 0.3353, 0.5], ["Sc", "2d", 0, 0, 0.5], ["Zn", "4l", 0, 0.5, 0.2593], ["Zn", "8n", 0, 0.1611, 0.2598]], "relaxed_in": "r²SCAN", "starting_structure": "a calculated one from the Alexandria database"}, "ground_state": {"method": "r²SCAN", "program": "our DFT code", "energy_above_hull_meV_per_atom": 8, "magnetic_order": "none"}, "run_times": {"this_property": ["Our DFT code, r²SCAN single point with Bader charges (12 atoms, 320 k-points): 48 s on 4 vCPUs (AMD EPYC)."]}}